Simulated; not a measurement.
{"title": "Diffusion of Ga through Re, by vacancies", "series": ["Ga in elemental metals, on the host's site", "Guests in Re, on the host's site"], "method": "Plane-wave PAW DFT in our DFT code, in a neutral periodic cell of the ideal crystal, of fixed size, at 0 K, with no zero-point energy or spin–orbit coupling. The learned potential PET-OMat-S 1.0 proposed starting structures, and gives none of the values. r²SCAN relaxed them with quicker settings: a 2×2×2 k-mesh, a smearing of 0.2 eV, coarser grids, larger cores for a host's late metals, and plane waves that fade out around 390 eV. r²SCAN's energies are single points at those structures, on a 6×6×5 mesh (interpolated from a coarser one) with that cutoff at 450 eV and a search for lower electronic and magnetic states, and are extrapolated from a smearing of 0.1 eV to none. PBEsol, RPBE and optB86b-vdW gave single points on the coarse mesh, with spin only where r²SCAN has moments and with those structures stretched to each one's own lattice, and take r²SCAN's correction for the mesh.", "search": "The potential found 7 forms and tried 27 paths between them. r²SCAN then made 8 relaxations, screened the saddles that could matter by single points, and made 7 climbing-image elastic bands, from bent starts. No saddle's vibrations were calculated. The search allows one vacancy, within 5.0 Å of the guest, and at most one host atom on a wrong site, so it leaves out clusters of vacancies. This is diffusion through the perfect lattice, while in a real film grain boundaries are often much faster.", "definitions": "The migration barrier is the highest saddle of the lowest path found on which the guest can travel without end, over the defect's lowest form. The pair has to travel as a whole, so the vacancy must also get round the guest, or leave it and come back. A binding energy is positive where the two attract. The activation energies are the highest saddle over the lone guest on its site, with and without the cost of making the vacancy, and hold at low temperature while few guests are paired. But where a vacancy costs less than the binding energy, most guests on these sites are paired in equilibrium, so the one with equilibrium vacancies counts from the pair, and equals the migration barrier. Clusters aren't allowed for. A guest that prefers another sort of site has to pay that difference too. A removed host atom joins the host. A relaxation volume is by how much the defect would swell the crystal at a fixed shape (which the bulk modulus also assumes), and directions are on the conventional cell's three axes.", "known_errors": "Against measurements, the main method's activation energies were 7% off on average (0.23 eV, and at worst 32% too low, for Pt in Pt) for self-diffusion in 9 metals, and 6% off on average (0.22 eV, and at worst 17% too high, for Al in Zr) for 14 solutes in Ni, W, Ti and Zr. Differences between guests in one host were off by 0.28 eV, which is 74% of their mean size, and 10 of the 11 over 0.3 eV had the right sign. That misses our mark for the differences. The barrier wasn't checked apart from the other terms. In tests, a final mesh 1.6 times as dense moved 9 barriers by 0.01 eV on average (0.4% of their size, and 0.03 eV at most), and 21 vacancies' formation energies by 0.03 eV on average (1.4% of their size, and 0.13 eV at most). Cells of twice the size moved 14 barriers by 0.09 eV on average (3.0% of their size, and 0.39 eV at most), and 12 vacancies' formation energies by 0.07 eV on average (2.3% of their size, and 0.29 eV at most). VASP in our DFT code's place moved 7 barriers by 0.01 eV on average (0.3% of their size, and 0.02 eV at most), and 4 vacancies' formation energies by 0.01 eV on average (0.3% of their size, and 0.02 eV at most). The search can miss a lower path or form. Of 53 routes that a test searched again, twice as hard and with other potentials, 4 ended with a saddle or a resting form over 0.1 eV lower, and 2 with one that much higher, by up to 23% of the barrier. Binding energies are less sure in proportion. The denser mesh moved 7 of them by 0.03 eV on average (9% of their size, and 0.06 eV at most), and the larger cells moved 10 by 0.04 eV (10%, and 0.14 eV at most).", "host": {"name": "Re", "structure": "hexagonal close-packed", "space_group": "P6_3/mmc (194)", "r²SCAN lattice constants, Å": [2.759, 2.759, 4.46], "r²SCAN bulk modulus, GPa": 387, "supercell": "96 sites, at least 11.04 Å from their images"}, "values": {"migration barrier, eV": {"r²SCAN": 1.8, "PBEsol": 1.84, "RPBE": 1.72, "optB86b-vdW": 1.77}, "vacancy's formation energy, eV": {"r²SCAN": 3.25, "PBEsol": 3.49, "RPBE": 3.13, "optB86b-vdW": 3.33}, "activation energy with equilibrium vacancies, eV": {"r²SCAN": 4.79, "PBEsol": 5.02, "RPBE": 4.56, "optB86b-vdW": 4.82}, "binding energy of the lowest pair, eV": {"r²SCAN": 0.27, "PBEsol": 0.31, "RPBE": 0.28, "optB86b-vdW": 0.29}, "activation energy at a fixed concentration of vacancies, eV": {"r²SCAN": 1.53, "PBEsol": 1.53, "RPBE": 1.43, "optB86b-vdW": 1.48}, "r²SCAN binding energy of a pair 4.78 Å apart, partly with the quicker settings, eV": 0.05, "the path's highest hop that moves the guest": {"in which": "the guest moves 2.65 Å", "its top over the lowest pair, eV": {"r²SCAN": 1.09, "PBEsol": 1.05, "RPBE": 0.94, "optB86b-vdW": 0.97}}, "directions": "That barrier is for travel in all three dimensions.", "agreement": "r²SCAN, PBEsol, RPBE and optB86b-vdW put the migration barrier from 1.72 to 1.84 eV, a spread of 7% of r²SCAN's value."}, "rates": {"about": "Each is log₁₀ of a rate in s⁻¹, as ν exp(−E/kT) with that functional's energy. ν is 2.6 THz, the frequency in a sine-shaped well of the limiting hop's r²SCAN height, length and mass. That leaves out the entropy and the number of equivalent hops, which can add two or more decades, and an error of 0.1 eV is 0.75 decades at 400 °C.", "one pair's passages over the highest saddle": {"100 °C": {"r²SCAN": -11.9, "PBEsol": -12.4, "RPBE": -10.8, "optB86b-vdW": -11.5}, "400 °C": {"r²SCAN": -1.1, "PBEsol": -1.3, "RPBE": -0.4, "optB86b-vdW": -0.9}, "800 °C": {"r²SCAN": 3.9, "PBEsol": 3.8, "RPBE": 4.4, "optB86b-vdW": 4.1}}, "one guest atom's, with equilibrium vacancies": {"100 °C": {"r²SCAN": -52.2, "PBEsol": -55.4, "RPBE": -49.2, "optB86b-vdW": -52.6}, "400 °C": {"r²SCAN": -23.4, "PBEsol": -25.2, "RPBE": -21.8, "optB86b-vdW": -23.7}, "800 °C": {"r²SCAN": -10.1, "PBEsol": -11.2, "RPBE": -9.0, "optB86b-vdW": -10.2}}}, "the lowest form, in r²SCAN": {"form": "The guest is on a site of Re, 0.02 Å from its centre. Empty site: Re (2.7 Å from the guest).", "guest's nearest atoms' distances, Å": {"Re": [2.7, 2.73, 2.73, 2.74, 2.74, 2.75, 2.77, 2.77, 2.77, 2.79, 2.8]}, "guest's Bader charge, e": 0.13, "guest's Bader volume, Å³": 12.8, "guest's moment, μB": 0.0, "relaxation volume, Å³": -5.0, "atoms around the guest (x y z from it, Å)": "Re 1.36 -2.33 0.00; Re 1.40 -0.76 2.22; Re 1.40 -0.76 -2.22; Re -0.01 1.59 -2.23; Re -0.01 1.59 2.23; Re -1.42 -2.36 0.00; Re -1.40 -0.78 2.26; Re -1.40 -0.78 -2.26; Re 1.38 2.40 0.00; Re -1.39 2.42 0.00; Re -2.80 -0.01 0.00"}, "the highest saddle, in r²SCAN": {"on a hop in which": "an atom of Re moves 2.66 Å", "that atom's nearest atoms' distances, Å": {"Re": [2.49, 2.52, 2.54, 2.98, 3.0, 3.06, 3.07], "Ga": [2.59]}, "guest's nearest atoms' distances, Å": {"Re": [2.59, 2.68, 2.69, 2.71, 2.71, 2.72, 2.72, 2.75, 2.76, 2.78, 2.89]}, "guest's Bader charge, e": 0.14, "guest's Bader volume, Å³": 12.0, "guest's moment, μB": 0.0, "relaxation volume, Å³": -3.6, "atoms around the guest (x y z from it, Å)": "Re 2.26 -0.44 -1.19; Re -1.28 -0.82 2.21; Re -2.69 -0.03 -0.07; Re 0.11 1.58 2.19; Re -1.25 2.41 -0.08; Re -1.28 -2.39 -0.08; Re -1.19 -0.79 -2.32; Re 0.16 1.51 -2.30; Re 1.52 -0.77 2.17; Re 1.53 2.32 -0.09; Re 1.44 -2.50 0.00"}, "path": {"about": "Energies here are r²SCAN's with the quicker settings, over form A, which is the lowest with the final ones. These hops can be repeated without end, and each round advances the guest by 2.23 Å along [0 0 1] on average.", "forms": {"A": {"energy, eV": 0.0, "form": "The guest is on a site of Re, 0.02 Å from its centre. Empty site: Re (2.7 Å from the guest)."}, "B": {"energy, eV": 0.04, "form": "The guest is on a site of Re, 0.05 Å from its centre. Empty site: Re (2.7 Å from the guest)."}}, "hops": [{"from": "A", "to": "B", "in which": "an atom of Re moves 2.66 Å", "top, eV": 1.82}, {"from": "B", "to": "B", "in which": "the guest moves 2.65 Å", "top, eV": 1.07}, {"from": "B", "to": "A", "in which": "an atom of Re moves 2.66 Å", "top, eV": 1.82}]}, "run_times": ["r²SCAN relaxation of the perfect supercell, in our DFT code (96 atoms): 49 s on 16 vCPUs (AMD EPYC).", "r²SCAN single points at the full cutoff, on the fine mesh with a search for lower electronic states, and on the coarse mesh, in our DFT code, 2 runs (95 to 96 atoms): 520 to 532 s each on 16 vCPUs (AMD EPYC).", "single points in PBEsol, RPBE, optB86b-vdW, in our DFT code, 2 runs (95 to 96 atoms): 114 to 126 s each on 8 vCPUs (AMD EPYC).", "relaxations of a reference crystal or molecule in each functional, in our DFT code, 4 runs (2 to 8 atoms): 7 to 183 s each on 8 vCPUs (AMD EPYC).", "a search for forms and paths with the learned potential PET-OMat-S 1.0, which only proposes structures (95 atoms): 148 s on 8 vCPUs (AMD EPYC).", "a stretch of the search for the lowest path, which is many r²SCAN relaxations and elastic bands, in our DFT code (95 atoms): 113 s on one H100.", "r²SCAN single points at the full cutoff, on the fine mesh with a search for lower electronic states, and on the coarse mesh, in our DFT code, 6 runs (95 to 96 atoms): 31 to 45 s each on one H100.", "single points in PBEsol, RPBE, optB86b-vdW, in our DFT code, 2 runs (95 to 96 atoms): 19 to 34 s each on one H100.", "a search for single sites' forms with the learned potential PET-OMat-S 1.0, which only proposes structures, 2 runs (95 to 96 atoms): 58 to 129 s each on 4 vCPUs (AMD EPYC).", "r²SCAN relaxations of one site, in our DFT code, 2 runs (95 to 96 atoms): 41 to 79 s each on 8 vCPUs (AMD EPYC, AMD EPYC 9755)."]}